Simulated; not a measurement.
{"formula": "Tm2GeI2", "space_group": "R-3m", "property": "band gap", "method": {"name": "HSE06, without phonons or spin–orbit coupling, but for the values that name the coupling", "program": "our DFT code", "known_error": "In our tests on six semiconductors with 4f electrons in the core, HSE06's gap was narrower than the measured one, mostly an edge of absorption, by 0.35 eV on average and by up to 0.6."}, "notes": ["Real 4f levels can lie within the gap, and absorb light below it.", "Coordinates of k are in the reciprocal axes of the conventional cell.", "The remaining notes are on the crystal's structure and ground state.", "Tm is calculated as trivalent, with its 4f electrons held in the core, so their moment and levels are left out. Its PAW file is pslibrary's, regenerated with an added f projector that was set by agreement with VASP.", "Tm's empty 4f level may really lie below the conduction band, and narrow the gap. Tm is really divalent in salts such as its diiodide, but is held trivalent here. So this crystal may really lie above a mixture that holds Tm²⁺.", "The ground state's values with spin–orbit coupling are our DFT code's without it, plus the changes that VASP finds in r²SCAN, since our DFT code can't add it with our PAW files that hold 4f electrons in the core."], "caution": "The crystal's structure or ground state is in some doubt; see the notes after the results.", "values": {"band_gap_eV": 0.53, "gap_type": "indirect", "valence_top_at": "Γ", "conduction_bottom_at": "zone-boundary point k = (0.5, 0, 0.5)", "least_direct_gap_eV": 1.05, "least_direct_gap_at": "zone-boundary point k = (0.5, 0, 0.5)", "band_gap_with_spin_orbit_eV": 0.42, "least_direct_gap_with_spin_orbit_eV": 1.03}, "structure": {"cell": {"a": 4.147, "c": 31.296}, "sites": [["Tm", "6c", 0, 0, 0.3816], ["Ge", "3a", 0, 0, 0], ["I", "6c", 0, 0, 0.2219]], "relaxed_in": "r²SCAN+rVV10", "starting_structure": "a calculated one, made by putting other elements into a structure from the Materials Project or the Crystallography Open Database and relaxing it with the learned potential PET-OMat"}, "ground_state": {"method": "r²SCAN+rVV10", "program": "our DFT code", "energy_above_hull_meV_per_atom": 0, "band_gap_eV": 0.35, "band_gap_with_spin_orbit_eV": 0.23, "magnetic_order_without_4f_moments": "none"}, "notes_on_the_results": {"notes": ["The gap with spin–orbit coupling is HSE06's, less the 0.11 eV that the coupling takes from the gap in VASP's r²SCAN on this structure. That is only an estimate, and may be too wide, since VASP's band edges weren't searched for. The least direct gap with it is estimated in the same way. The coupling can't be added in our DFT code, since our PAW files with 4f electrons in the core are only scalar-relativistic.", "The remaining notes are on the crystal's structure and ground state.", "Learned potentials relaxed some other structures of this formula and put them higher, and DFT didn't calculate them, so one may still be lower.", "The ground state's band edges weren't searched for again with spin–orbit coupling, so its gap with that may be too wide."]}, "run_times": {"this_property": ["Our DFT code, HSE06 single point with band energies (5 atoms, 100 k-points, bands at 2 k-points): 6.0 min on 16 vCPUs (AMD EPYC)."]}}